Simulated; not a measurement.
{"series": "MoS₂ in alternating (ABA) stacking", "what_changes": "the number of layers", "about": "These values are gathered from the members' own records, and the series may have further members that aren't given here. A pair of members is compared in the methods that have both. The methods disagree on it if two put it in opposite orders, each by more than any stated margin, and it's otherwise too close to tell if one is within that margin. Signs are counted likewise. A percentage is null where the mean size is within the margin. Agreement between methods doesn't show that they're right.", "quantities": [{"quantity": "the potential's step, in mV", "methods_and_checks": ["Plane-wave PAW DFT in VASP, for free-standing layers with static nuclei, each in its method's own structure. Any values in HSE06 or the RPA are instead single points on the r²SCAN+rVV10 structures. Each layer's type of structure is assumed, and it may never have been made in that form. A stacking's letters are its planes' sites from the bottom, with capitals for the anions and a space between layers. A step is the electrostatic potential in the vacuum above less that below. r²SCAN+rVV10's steps are 10% off measured ones in bilayers and 20% in thicker stacks, for BN and dichalcogenides. It puts MoS₂'s above those of WS₂, MoSe₂ and WSe₂, where the one study of all four puts it lowest. Binding energies and gaps weren't checked against measurements. "], "members": [{"member": "3 layers, as AbA BcB AbA", "r²SCAN+rVV10": 0.0, "LDA": 0.0, "HSE06-D3(BJ)": 0.0}, {"member": "3 layers, as AbA CaC AbA", "r²SCAN+rVV10": 0.0, "LDA": 0.0, "HSE06-D3(BJ)": 0.0}, {"member": "4 layers, as AbA BcB AbA BcB", "r²SCAN+rVV10": -54.4, "LDA": -84.9, "HSE06-D3(BJ)": -49.6}, {"member": "5 layers, as AbA BcB AbA BcB AbA", "r²SCAN+rVV10": 0.0, "LDA": 0.0, "HSE06-D3(BJ)": 0.0}, {"member": "5 layers, as AbA CaC AbA CaC AbA", "r²SCAN+rVV10": 0.0, "LDA": 0.0, "HSE06-D3(BJ)": 0.0}, {"member": "6 layers, as AbA BcB AbA BcB AbA BcB", "r²SCAN+rVV10": -53.9, "LDA": -85.6, "HSE06-D3(BJ)": -49.1}], "agreement": {"margin": 2.0, "all methods": {"on_each_member's_sign": {"agree": 2, "disagree": 0}, "on_each_pair's_order": {"agree": 8, "disagree": 0, "too_close_to_tell": 7}}, "LDA against r²SCAN+rVV10": {"on_each_member's_sign": {"agree": 2, "disagree": 0}, "on_each_pair's_order": {"agree": 8, "disagree": 0, "too_close_to_tell": 7}, "mean_difference": -10.4, "mean_absolute_difference_as_percent_of_the_mean_size": 57.4, "mean_absolute_difference_in_changes_between_members_as_percent_of_their_mean_size": 57.6}, "HSE06-D3(BJ) against r²SCAN+rVV10": {"on_each_member's_sign": {"agree": 2, "disagree": 0}, "on_each_pair's_order": {"agree": 8, "disagree": 0, "too_close_to_tell": 7}, "mean_difference": 1.6, "mean_absolute_difference_as_percent_of_the_mean_size": 8.9, "mean_absolute_difference_in_changes_between_members_as_percent_of_their_mean_size": 8.9}}}, {"quantity": "the binding energy per interface, in meV/Å²"}, {"quantity": "the gap, in eV", "methods_and_checks": ["Plane-wave PAW DFT in VASP, for free-standing layers with static nuclei, each in its method's own structure. Any values in HSE06 or the RPA are instead single points on the r²SCAN+rVV10 structures. Each layer's type of structure is assumed, and it may never have been made in that form. A stacking's letters are its planes' sites from the bottom, with capitals for the anions and a space between layers. A step is the electrostatic potential in the vacuum above less that below. r²SCAN+rVV10's steps are 10% off measured ones in bilayers and 20% in thicker stacks, for BN and dichalcogenides. It puts MoS₂'s above those of WS₂, MoSe₂ and WSe₂, where the one study of all four puts it lowest. Binding energies and gaps weren't checked against measurements. "], "members": [{"member": "3 layers, as AbA BcB AbA", "r²SCAN+rVV10": 1.169, "LDA": 0.945, "HSE06": 1.579}, {"member": "3 layers, as AbA CaC AbA", "r²SCAN+rVV10": 1.177, "LDA": 0.955, "HSE06": 1.587}, {"member": "4 layers, as AbA BcB AbA BcB", "r²SCAN+rVV10": 1.121, "LDA": 0.859, "HSE06": 1.532}, {"member": "5 layers, as AbA BcB AbA BcB AbA", "r²SCAN+rVV10": 1.098, "LDA": 0.813, "HSE06": 1.507}, {"member": "5 layers, as AbA CaC AbA CaC AbA", "r²SCAN+rVV10": 1.098, "LDA": 0.813, "HSE06": 1.507}, {"member": "6 layers, as AbA BcB AbA BcB AbA BcB", "r²SCAN+rVV10": 1.085, "LDA": 0.785, "HSE06": 1.493}], "agreement": {"margin": 0.01, "all methods": {"on_each_member's_sign": {"disagree": 0}, "on_each_pair's_order": {"agree": 13, "disagree": 0, "too_close_to_tell": 2}}, "LDA against r²SCAN+rVV10": {"on_each_member's_sign": {"disagree": 0}, "on_each_pair's_order": {"agree": 13, "disagree": 0, "too_close_to_tell": 2}, "mean_difference": -0.263, "mean_absolute_difference_as_percent_of_the_mean_size": 23.4, "mean_absolute_difference_in_changes_between_members_as_percent_of_their_mean_size": 85.6}, "HSE06 against r²SCAN+rVV10": {"on_each_member's_sign": {"disagree": 0}, "on_each_pair's_order": {"agree": 13, "disagree": 0, "too_close_to_tell": 2}, "mean_difference": 0.409, "mean_absolute_difference_as_percent_of_the_mean_size": 36.4, "mean_absolute_difference_in_changes_between_members_as_percent_of_their_mean_size": 2.7}}}]}